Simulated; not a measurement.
{"formula": "Ba3InRu2O9", "space_group": "P-3m1", "property": "Bader charges", "method": {"name": "r²SCAN, with Bader's analysis of the density", "program": "our DFT code", "known_error": "In our tests on over 100 crystals, our DFT code's and VASP's mean charges of an element differed by 0.01 e in the median, and by about 0.3 e at most, in perchlorates, where our DFT code's match a calculation with all the electrons."}, "notes": ["Sites are numbered by element in the order of the structure's list, and are given only where an element's atoms differ by 0.05 e or more.", "A Bader charge is not an oxidation state: in a salt it's usually smaller, and in an alloy it also counts how the atoms share the space.", "Our own script averages the atoms' charges, and gives any maximum of the density on a bond between two like atoms of a non-metal or metalloid to those atoms.", "Electrons between the atoms, as in an electride, count as an atom's unless the density has a maximum there.", "The remaining notes are on the crystal's structure and ground state.", "Without a U, r²SCAN can turn an insulating oxide or halide with moments into a metal.", "r²SCAN can give a metal moments that are too large, or that the real one lacks, and can choose the wrong order."], "caution": "The crystal's structure or ground state is in some doubt; see the notes after the results.", "structure": {"cell": {"a": 5.76, "c": 7.071}, "sites": [["Ba", "1a", 0, 0, 0], ["Ba", "2d", "1/3", "2/3", 0.3323], ["In", "1b", 0, 0, 0.5], ["Ru", "2d", "1/3", "2/3", 0.8371], ["O", "3e", 0.5, 0, 0], ["O", "6i", 0.1737, 0.8263, 0.6772]], "relaxed_in": "r²SCAN", "starting_structure": "a calculated one from the Alexandria database"}, "values": {"mean_charges_e": {"Ba": 1.59, "In": 2.02, "Ru": 1.96, "O": -1.19}, "charges_of_unlike_sites_e": {"O1": -1.15, "O2": -1.21}, "mean_basin_volumes_Å3": {"Ba": 21.2, "In": 10.7, "Ru": 10.1, "O": 12.1}}, "ground_state": {"method": "r²SCAN", "program": "our DFT code", "energy_above_hull_meV_per_atom": 18, "magnetic_order": "antiferromagnetic"}, "notes_on_the_results": {"notes": ["The remaining notes are on the crystal's structure and ground state.", "The crystal lies 18 meV per atom above another structure of this formula, a measured one (COD 1528017) in space group P6_3/mmc.", "The ground state leaves out spin–orbit coupling, which is strong on Ru, and can change or remove the moments, and with them the order and any gap."]}, "run_times": {"this_property": ["Our DFT code, r²SCAN single point with Bader charges (30 atoms, 288 k-points, spin-polarised): 41 s on 16 vCPUs (AMD EPYC)."]}}